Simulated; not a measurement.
{"formula": "Ta8W", "space_group": "I4/mmm", "property": "electron–phonon coupling and superconductivity", "method": {"name": "Harmonic phonons and their coupling to the electrons by linear response in r²SCAN, without spin–orbit coupling, and then the isotropic Eliashberg equations, with an assumed μ* of 0.13, the conventional value (arXiv:cond-mat/9604124), which we take at the phonons' root mean square energy", "program": "dft", "known_error": "In our tests on 39 superconductors it gave 0.3 to 5.5 times the measured transition temperature, and typically 1.3 times, on 20 its λ was typically 1.5 times the value inferred from experiment, and a few metals that hardly superconduct, or don't, got transitions of up to 12 K."}, "notes": ["The mesh of phonons stands for a supercell 17 Å wide. The electrons' smearing of 0.4 eV, with which the phonons were calculated, can hide a weak charge-density wave. For the sums over the Fermi surface, the phonons and their coupling were interpolated onto a much denser mesh.", "Spin–orbit coupling is left out, which may matter with Ta and W.", "Our own script gets the gap at 0 K, which is Δ and not 2Δ, from the isotropic transition by Mitrović's fit, the coherence length from that gap, and the penetration depth from λ and the plasma energy, as means over directions for a crystal without defects."], "values": {"electron_phonon_coupling_lambda": 0.81, "lambda_by_the_element_that_moves": {"Ta": 0.73, "W": 0.08}, "three_lowest_branches_share_of_lambda_percent": 19, "most_strongly_coupled_share_of_the_zone_that_gives_half_of_lambda_percent": 47, "superconducting_temperature_K": 5.6, "superconducting_temperature_at_other_mu_star_K": {"0.10": 7.2, "0.16": 4.2}, "superconducting_temperature_anisotropic_K": 5.8, "superconducting_temperature_by_mcmillans_formula_K": 5.8, "superconducting_temperature_by_allen_and_dynes_formula_K": 6.1, "superconducting_gap_meV": 0.89, "gap_spread_percent": 32, "london_penetration_depth_nm": 39, "coherence_length_nm": 71, "sommerfeld_coefficient_with_phonon_enhancement_mJ_per_K2_per_mol_of_formula_units": 41, "states_of_both_spins_at_fermi_level_per_eV_per_atom": 1.07, "plasma_energy_eV": 6.9, "root_mean_square_fermi_speed_1e6_m_per_s": 0.55, "coupling_weighted_logarithmic_mean_phonon_energy_meV": 13, "coupling_weighted_root_mean_square_phonon_energy_meV": 15, "lambda_times_mean_square_phonon_energy_meV2": 170, "phonon_energy_below_which_half_of_lambda_lies_meV": 14, "highest_phonon_energy_meV": 22}, "structure": {"cell": {"a": 9.883, "c": 3.275}, "sites": [["Ta", "8h", 0.3371, 0.3371, 0], ["Ta", "8i", 0.3345, 0, 0], ["W", "2a", 0, 0, 0]], "relaxed_in": "r²SCAN", "starting_structure": "a calculated one from the Alexandria database"}, "ground_state": {"method": "r²SCAN", "program": "dft", "energy_above_hull_meV_per_atom": 12, "magnetic_order": "none"}, "notes_on_the_results": {"notes": ["The anisotropic transition temperature is from equations that let the gap vary over the Fermi surface, and follow the density of states away from the Fermi level. At a quarter of that temperature, the middle 90% of the states at the Fermi level have gaps of 0.73 to 1.02 meV, a spread of 32% of their mean.", "With an eighth of the points on the mesh for the Fermi surface, λ comes out within 1%, and the transition within 0.1 K. The full mesh's density of states is within 3% of the converged one. The phonons' own mesh wasn't refined."]}, "run_times": {"this_property": ["r²SCAN single point, 2 runs (9 atoms): 8 s (81 k-points) and 32 s (648 k-points) on 4 vCPUs (Intel Xeon).", "r²SCAN relaxation, 2 runs (9 atoms, 4 steps): 4 s (375 k-points) and 18 s (648 k-points) on 16 vCPUs.", "r²SCAN DFPT electron–phonon coupling with its ground state, Boltzmann resistivity and Eliashberg equations (9 atoms, 192 k-points, 24-point q-mesh, 3,000-point fine k- and q-mesh): 11 min on 60 vCPUs (Intel Xeon).", "Together these used 11 vCPU-hours."]}}